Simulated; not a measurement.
{"formula": "Sr(NH2)2", "space_group": "I4_1/amd", "property": "electronic permittivity and Born charges", "method": {"name": "HSE06 perturbation theory, with the ions held, on the structure from r²SCAN", "program": "dft", "known_error": "In our tests of HSE06 on 19 crystals without moments, the electronic permittivity was typically 2% from the measured one, and at worst 35% too low, but no tested crystal was molecular or hydrogen-bonded."}, "notes": ["The indices and the reflectance, at normal incidence, hold well below the gap and above the vibrations, and the polarisability is by Clausius and Mossotti's relation. A single permittivity is a mean over directions, and the single index and the reflectance follow from the mean electronic permittivity. The principal indices are listed lowest first, and the birefringence is their spread.", "Tensors have x along a and y in the plane of a and b, and a Born tensor is that of the atom at its site's listed position, with a row for each direction of the field.", "The structure's stability wasn't tested in HSE06.", "The remaining notes are on the crystal's structure and ground state.", "The gap in r²SCAN is typically 20 to 30% too narrow, by our tests."], "structure": {"origin_choice": 2, "cell": {"a": 5.454, "c": 11.074}, "sites": [["Sr", "4a", 0, 0.75, 0.125], ["N", "8e", 0, 0.25, 0.1113], ["H", "16h", 0, 0.1028, 0.5815]], "relaxed_in": "r²SCAN", "starting_structure": "a measured one, of the deuterated compound, from the Crystallography Open Database"}, "values": {"electronic_permittivity": 2.57, "refractive_index": 1.6, "principal_refractive_indices": [1.602, 1.602, 1.61], "birefringence": 0.009, "reflectance_below_the_gap": 0.054, "electronic_polarisability_Å3_per_formula_unit": 6.77, "electronic_permittivity_tensor": [[2.57, 0, 0], [0, 2.57, 0], [0, 0, 2.59]], "born_charges_e": [{"site": "Sr", "mean": 2.19, "tensor": [[2.11, 0, 0], [0, 2.11, 0], [0, 0, 2.35]]}, {"site": "N", "mean": -1.28, "tensor": [[-0.8, 0, 0], [0, -1.94, 0], [0, 0, -1.09]]}, {"site": "H", "mean": 0.09, "tensor": [[0.3, 0, 0], [0, 0.02, -0.17], [0, -0.15, -0.04]]}]}, "ground_state": {"method": "r²SCAN", "program": "dft", "energy_above_hull_meV_per_atom": 0, "magnetic_order": "none"}, "run_times": {"this_property": ["HSE06 single point (14 atoms, 32 k-points): 8 s on 16 vCPUs (AMD EPYC).", "HSE06 DFPT permittivity and Born charges with their ground state (14 atoms, 32 k-points, 64-point k-mesh for the field's response in a reduced basis, 432-point k-mesh for the sum of the electric susceptibility, 3×3×3 k-mesh for the exact exchange in that response): 13 min on 32 vCPUs (AMD EPYC).", "Together these used 7.0 vCPU-hours."]}}